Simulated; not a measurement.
{"formula": "Fe7O8", "space_group": "P-1", "property": "a calculation that gave no result", "of": {"calculation": "a swap", "settings": {"elements": "electronegative"}}, "method": {"name": "a swap, for the crystal as relaxed in r²SCAN+U (U = 2.5 eV on Fe)", "program": "dft"}, "notes": ["The remaining notes are on the crystal's structure and ground state.", "In our tests on oxides, the gap in r²SCAN with a U missed measured ones by 0.5 eV on average, and was about as often too wide as too narrow.", "r²SCAN+U can choose the wrong magnetic order, or give one to a crystal that really has none."], "caution": "Some of these results are doubtful; see the notes after them.", "structure": {"cell": {"a": 6.045, "b": 6.045, "c": 10.505, "alpha": 74.01, "beta": 73.46, "gamma": 60.71}, "sites": [["Fe", "1a", 0, 0, 0], ["Fe", "1b", 0, 0, 0.5], ["Fe", "1c", 0, 0.5, 0], ["Fe", "1d", 0.5, 0, 0], ["Fe", "1e", 0.5, 0.5, 0], ["Fe", "1f", 0.5, 0, 0.5], ["Fe", "1g", 0, 0.5, 0.5], ["Fe", "1h", 0.5, 0.5, 0.5], ["Fe", "2i", 0.2408, 0.2589, 0.2512], ["Fe", "2i", 0.251, 0.7552, 0.7514], ["Fe", "2i", 0.254, 0.752, 0.2505], ["O", "2i", 0.1161, 0.1486, 0.1183], ["O", "2i", 0.1229, 0.6558, 0.6218], ["O", "2i", 0.1305, 0.1276, 0.6073], ["O", "2i", 0.1417, 0.6378, 0.1151], ["O", "2i", 0.3516, 0.8814, 0.3812], ["O", "2i", 0.3666, 0.3745, 0.893], ["O", "2i", 0.3819, 0.3577, 0.3821], ["O", "2i", 0.3988, 0.8351, 0.8742]], "relaxed_in": "r²SCAN+U (U = 2.5 eV on Fe)", "starting_structure": "a calculated one from the Materials Project"}, "ground_state": {"method": "r²SCAN+U", "program": "dft", "energy_above_hull_meV_per_atom": 69, "magnetic_order": "ferrimagnetic"}, "notes_on_the_results": {"notes": ["Those differ slightly, which adds to the error of any difference between the runs, and can by itself fail a check.", "It was stopped before it finished.", "The remaining notes are on the crystal's structure and ground state.", "The lowest calculated mixture of competing phases rests on the fitted energy of Fe, with which that metal's compounds are usually off by 0.1 eV for each of its atoms, and seldom by over 0.3. Alloys and other metal-rich compounds of Fe are left out in r²SCAN+U, and one of them might lower the mixture."]}, "run_times": {"this_calculation": ["The learned potential PET-OMat, relaxations of a supercell with an antisite pair (90 atoms, 140 defect positions): 5.3 min on 16 vCPUs (Intel Xeon).", "r²SCAN+U relaxation in a fixed cell, with its SCF unconverged, 48 runs (90 atoms, 18 k-points, spin-polarised): from 41 min to 3.9 h (4 steps) on 16 vCPUs, summing to 51 h.", "r²SCAN+U relaxation in a fixed cell, 79 runs (90 atoms, 18 k-points, spin-polarised): from 23 min (9 steps) to 1.9 h (59 steps) on 16 vCPUs, summing to 88 h.", "r²SCAN+U single point, 13 runs (spin-polarised): from 28 s (30 atoms, 54 k-points) to 22 min (90 atoms, 18 k-points) on 16 vCPUs, summing to 3.1 h.", "r²SCAN+U relaxation in a fixed cell, unconverged, 10 runs (90 atoms, 18 k-points, spin-polarised): from 79 min to 2.3 h (both of those: 61 steps) on 16 vCPUs (AMD EPYC), summing to 17 h.", "r²SCAN+U relaxation in a fixed cell, unfinished, 5 runs (90 atoms, 18 k-points, spin-polarised): 5.0 h each on 16 vCPUs (AMD EPYC), summing to 25 h.", "r²SCAN+U single point, with its SCF unconverged, 22 runs (90 atoms, 18 k-points, spin-polarised): 42 to 65 min each on 16 vCPUs, summing to 20 h.", "r²SCAN+U single point, 2 runs (90 atoms, 18 k-points, spin-polarised): 50 to 55 min each on 16 vCPUs (AMD EPYC).", "Together these used 3288 vCPU-hours."]}}